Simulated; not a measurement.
{"formula": "Ca2SeAt2", "space_group": "R-3m", "property": "electric field gradients and quadrupole couplings", "method": {"name": "r²SCAN+rVV10", "program": "dft", "known_error": "In our tests on 74 crystals, 83 quadrupole couplings of various elements lay typically 10% from the measured ones, and within 25% four times in five, though small ones can be far off."}, "notes": ["The gradients are for atoms at rest. Vzz is the tensor's principal value of largest size. A coupling is the size of eQVzz/h, for the isotope's tabulated quadrupole moment Q (Stone, IAEA, INDC(NDS)-0833, 2021).", "Spin–orbit coupling is left out, which can move the gradients at and beside At. In our tests it moved some heavy elements' by next to nothing, and Bi's in Bi₂Se₃ by over half.", "We haven't compared a gradient at At with measurement, so the known error doesn't cover it.", "The remaining notes are on the crystal's structure and ground state.", "Nearly all the compounds of At from which the hull is built are copies of like elements' compounds, so a missing competing phase is likelier than usual.", "Spin–orbit coupling, left out unless a result names it, is strong in At. In our r²SCAN tests it raised four astatides' formation energies by 0.2 eV per At atom, lowered KAtF₄'s by as much, and narrowed the astatides' gaps by up to 0.9 eV.", "The gap in r²SCAN+rVV10 is typically 20 to 30% too narrow, by our tests.", "With spin–orbit coupling a gap in r²SCAN+rVV10 is usually too narrow, so it needn't be nearer the real one than the gap without."], "values": {"sites": {"Ca": {"Vzz_1e21_V_per_m2": 0.015, "asymmetry": 0.0, "Vzz_axis": "along c", "isotope": "43Ca", "quadrupole_coupling_size_MHz": 0.015, "highest_NQR_line_MHz": 0.003}, "Se": {"Vzz_1e21_V_per_m2": -3.18, "asymmetry": 0.0}, "At": {"Vzz_1e21_V_per_m2": 14.1, "asymmetry": 0.0}}}, "structure": {"cell": {"a": 4.354, "c": 32.192}, "sites": [["Ca", "6c", 0, 0, 0.3846], ["Se", "3a", 0, 0, 0], ["At", "6c", 0, 0, 0.2211]], "relaxed_in": "r²SCAN+rVV10", "starting_structure": "a guess, made by putting other elements into another crystal's structure, with its cell estimated from like compounds, by learned potentials and a fit to DFT's volumes"}, "ground_state": {"method": "r²SCAN+rVV10", "program": "dft", "energy_above_hull_meV_per_atom": 22, "magnetic_order": "none"}, "run_times": {"this_property": ["r²SCAN+rVV10 single point with electric field gradients (5 atoms, 338 k-points): 30 s on 4 vCPUs (Intel Xeon)."]}}